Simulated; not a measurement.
{"formula": "CdO", "space_group": "Fm-3m", "property": "relaxed structure and ground state", "method": {"name": "r²SCANh", "program": "dft", "in_general": "The crystal is relaxed with density functional theory in a plane-wave PAW code, using r²SCANh, a hybrid of r²SCAN with a tenth of exact exchange, with spin. DFT starts from a learned potential's guess (PET-MAD or PET-OMat) where that lies near the starting structure, and from the starting structure too where the guess goes far. A few collinear magnetic orders are tried wherever a moment survives, and the relaxation keeps the starting symmetry unless such an order lowers it. All this is at 0 K, for perfectly ordered crystals, without zero-point energy, spin–orbit coupling, a Hubbard U or long-range dispersion forces. Here r²SCAN relaxes each crystal first and searches its magnetic orders. r²SCANh then relaxes it again on a coarser k-mesh, and its energy is corrected to the usual mesh by the change that r²SCAN shows between the two. That leaves an error of about 2 meV per atom in an insulator, and up to 20 in a metal. Where both functionals give a crystal no moments and a gap of over 0.15 eV, and r²SCAN shows that the coarser mesh displaces its structure, that is corrected in the same way."}, "structure": {"cell": {"a": 4.692}, "sites": [["Cd", "4a", 0, 0, 0], ["O", "4b", 0.5, 0.5, 0.5]], "relaxed_in": "r²SCANh", "starting_structure": "a measured one from the Crystallography Open Database", "before_relaxation": {"space_group": "Fm-3m", "cell": {"a": 4.696}, "sites": [["Cd", "4a", 0, 0, 0], ["O", "4b", 0.5, 0.5, 0.5]]}}, "values": {"volume_Å3_per_atom": 12.91, "density_g_per_cm3": 8.26, "formation_energy_eV_per_atom": -1.247, "band_gap_eV": 0.83, "least_direct_gap_eV": 2.22, "magnetic_order": "none"}, "measured": ["Measured at an unlisted temperature: a = 4.696 Å (Zhang, Physics and Chemistry of Minerals, 1999; COD 9006671). The relaxed volume is 0.3% smaller."], "notes_on_the_results": {"notes": ["Relaxed CdO: space group Fm-3m, 2 atoms in the primitive cell, 12.91 Å³ per atom, 8.26 g/cm³", "Neighbours: Cd has 6 O at 2.35 Å [CdO₆ octahedron]. O has 6 Cd at 2.35 Å. The shortest Cd–Cd distance is 3.32 Å.", "Formation energy: −1.247 eV per atom, from hcp Cd (space group P6_3/mmc) and O₂ molecules.", "Magnetism: no moments. No lower state with moments came from a search in r²SCAN.", "r²SCAN had relaxed the crystal to 13.03 Å³ per atom.", "Band gap (r²SCANh): 0.83 eV, indirect, from L to Γ. The least direct gap is 2.22 eV, at Γ. On this structure r²SCAN's gap is 0.11 eV, and its least direct gap is 1.51 eV."]}, "run_times": {"this_calculation": ["r²SCAN single point, 7 runs (2 atoms): from 1 s (7×7×7 k-mesh, spin-polarised) to 4 s (20×20×20 k-mesh) on 4 vCPUs, summing to 12 s.", "r²SCAN relaxation, 2 runs (2 atoms, 3 steps): 2 s (9×9×9 k-mesh) and 5 s (20×20×20 k-mesh) on 4 vCPUs (Intel Xeon).", "r²SCANh relaxation (2 atoms, 12×12×12 k-mesh, 4 steps): 2.9 min on 16 vCPUs (Intel Xeon).", "r²SCAN single point with band energies, 2 runs (2 atoms, 10×10×10 k-mesh): 2 s (bands at 5 k-points) and 4 s (bands at 145 k-points) on 4 vCPUs (Intel Xeon).", "r²SCANh single point (2 atoms, 8×8×8 k-mesh): 3 s on 16 vCPUs (Intel Xeon).", "Together these used 49 vCPU-minutes."]}}